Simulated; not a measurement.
{"formula": "YOF", "space_group": "P4/nmm", "property": "band gap under pressure", "method": {"name": "r²SCAN, from cells of slightly less and more volume with the shape and atoms relaxed, at 0 K", "program": "dft", "known_error": "In our tests of r²SCAN on nine mostly stiff crystals without moments, the gap's dE/d ln V was on average 1.0 eV from the measured one and its dE/dP 7 meV per GPa, though a soft crystal's error per GPa can be many times that."}, "notes": ["The remaining notes are on the crystal's structure and ground state.", "A real form can lie above another if it is made at high pressure or temperature. DFT can also misrank two forms, as r²SCAN puts rutile above anatase, and hcp Co above bcc.", "The gap in r²SCAN is typically 20 to 30% too narrow, by our tests."], "caution": "Some of these results are doubtful; see the notes after them.", "values": {"gap_slope_with_pressure_meV_per_GPa": 27.2, "gap_slope_with_log_volume_eV": -3.7, "least_direct_gap_slope_with_log_volume_eV": null, "hydrostatic_bulk_modulus_GPa": 136}, "structure": {"origin_choice": 2, "cell": {"a": 3.833, "c": 5.45}, "sites": [["Y", "2c", 0.25, 0.25, 0.2113], ["O", "2a", 0.75, 0.25, 0], ["F", "2b", 0.75, 0.25, 0.5]], "relaxed_in": "r²SCAN", "starting_structure": "a calculated one from the Materials Project"}, "ground_state": {"method": "r²SCAN", "program": "dft", "energy_above_hull_meV_per_atom": 17, "band_gap_eV": 5.59, "magnetic_order": "none"}, "notes_on_the_results": {"notes": ["With 2% less and more volume (steps of 0.02 in ln V), and the shape and atoms relaxed, the pressure changes by +2.84 and −2.60 GPa, which is a bulk modulus of 136 GPa. Each 1% of volume changes a by 0.31% and c by 0.37%.", "The r²SCAN gap changes by +75 meV when squeezed and by −73 meV when stretched, so dE/d ln V is −3.70 eV and dE/dP is 27.2 meV per GPa.", "The least direct gap changes by +63 meV when squeezed and by −82 meV when stretched. Those make no single slope. The squeezed side alone gives a dE/d ln V of −3.16 eV and the stretched side −4.09, and neither counts as a result.", "The remaining notes are on the crystal's structure and ground state.", "The crystal lies 17 meV per atom above another structure of this formula, a measured one (COD 2106385) in space group R-3m."]}, "run_times": {"this_property": ["r²SCAN relaxation in a fixed cell, 5 runs (6 atoms, 490 k-points): from 5 s to 9 s (both of those: 2 steps) on 4 vCPUs (AMD EPYC), summing to 34 s.", "r²SCAN single point with band energies, 3 runs (6 atoms, 108 k-points, bands at 47 k-points): 6 s each on 4 vCPUs (AMD EPYC), summing to 18 s.", "Together these used 3.5 vCPU-minutes."]}}